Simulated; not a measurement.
{"material": "amorphous SiO₂/largely crystalline HfO₂ with an oxide layer of 50% W and 50% Zr", "family": "dipole layers between amorphous silica and largely crystalline hafnia", "design": {"dopant": "W", "codopant": "Zr", "share": 50}, "added_cations_1e14_per_cm2": {"W": 3.63, "Zr": 3.63}, "method": "Learned potentials made this structure. NEP89 quenched the two films, and PET-MAD relaxed them, and then, with every mass set to 25 u, melted the middle of the stack at 5000 K, held it at 3200 K for 4.5 ps, cooled it to 1400 K in 9 ps and then to 100 K, and relaxed it. r²SCAN at 500 eV (PAW, Γ point, dipole correction) then relaxed it for up to 12 steps, towards 0.12 eV/Å. Atoms tagged 0 stayed where the potentials put them, and those tagged 2 moved as one body. The undoped stacks' and crystalline oxides' values were calculated beforehand in the DFT code, with the same PAW files. A threshold shift is the vacuum step of a blank, which is the same stack with a layer of HfO₂, less this stack's.", "check_against_measurements": "This method missed its check: for six elements, differences between mean shifts were 0.32 V off, where 0.25 was allowed and predicting no change gives 0.44. That supports a large change's direction, and not its size. The other quantities are unchecked. No measured shift was compared for W. No measured shift was compared for Zr.", "limits": "There is no silicon channel, gate metal or fixed charge, and the layer was put at the interface by hand. The potentials have no explicit long-range electrostatics. PET-MAD's energies favour large dipoles more than r²SCAN's do, so it probably exaggerates differences between layers. The slab's free faces can set its gap. The melt's height is fixed by an assumed volume for each oxide, which the added thickness mostly repeats.", "note": "This is one small glass. Its step scatters from glass to glass by 0.6 to 1.2 V, depending on the layer, so only the mean of many is a prediction. A state's shares are as the DFT code divides it among the atoms, and another division would give other shares.", "zero_of_the_shifts": "The blank only adds HfO₂ to HfO₂, which should shift nothing, yet its vacuum step lies 0.26 ± 0.05 V from that of the stack with no layer, for an unknown cause. So the zero of these shifts is unsure by about that much, and those from the blank were mostly more negative than the measured ones. This layer's mean shift is negative from the blank and positive from the stack with no layer, so the calculation doesn't show which way it moves a threshold.", "threshold_shift_of_all_cells_V": {"mean": -0.053, "standard_error": 0.065, "cells": 128, "mean_from_the_stack_with_no_layer": 0.211}, "r2SCAN": {"vacuum_step_hafnia_less_silica_eV": -1.927, "slab_gap_eV": 3.206, "highest_filled_state_shares": {"O": 0.95, "Si": 0.0, "Hf": 0.05, "Zr": 0.0, "W": 0.0}, "lowest_empty_state_shares": {"O": 0.41, "Si": 0.01, "Hf": 0.03, "Zr": 0.03, "W": 0.52}, "threshold_shift_V": 0.283, "largest_force_left_eV_per_angstrom": 0.077, "dopants": {"W": {"effective_coordination_number": 4.6, "oxygen_bond_angstrom": 1.84, "share_of_its_oxygens_on_Si": 0.1, "share_of_its_oxygens_on_Hf": 0.45}, "Zr": {"effective_coordination_number": 5.61, "oxygen_bond_angstrom": 2.097, "share_of_its_oxygens_on_Si": 0.29, "share_of_its_oxygens_on_Hf": 0.38}}, "Si_O_Si_bridges": 43, "oxygens_on_one_Si": 10, "O_O_bonds": 0}, "structure_from_the_learned_potentials": {"cell_angstrom": [10.5, 10.5, 30.0], "elements": "O O O O O O Si Si Si O O O Si O Si Si Si Si O O O O O Si O O O Si O O Si O O O Si O O O Si O O Si O O O O O Si Si O Si O O O O O Si O O Si O Si O Si Si Si O O Si O O O O Hf Hf O Hf Hf O O Hf O O O Hf O O O O O O O Hf O Hf O O O O O Hf Hf O O O Hf Hf Hf O Hf O Hf O O O Hf O Hf O O O O O Hf O O O O O Hf O O Hf O Hf O O O Hf O O Hf Hf O O O O O Zr O O W O W O Zr O O W O O O O O O O Zr Zr O O W O", "tags": "1100110000001101000110000111010110110110110000010000101110000101010101111222211212222121212221212122212221121111211212122121111222121111111122121111111111111111111111111111", "positions_angstrom": [[0.487, 5.537, 12.426], [3.096, 5.362, 10.556], [2.245, 6.961, 5.946], [9.739, 0.756, 5.159], [0.826, 1.241, 11.129], [7.426, 10.046, 9.826], [4.377, 3.445, 6.727], [8.325, 4.834, 6.508], [2.793, 5.748, 6.874], [3.972, 4.904, 6.095], [1.731, 2.239, 8.798], [9.006, 8.667, 5.487], [5.191, 0.085, 12.079], [4.345, 9.291, 12.52], [6.05, 4.673, 8.736], [8.009, 0.199, 11.215], [5.438, 9.182, 6.564], [8.047, 7.608, 6.284], [8.058, 1.578, 6.93], [2.915, 2.773, 10.942], [3.557, 7.862, 10.494], [2.16, 9.079, 7.697], [0.265, 2.458, 6.736], [9.608, 6.411, 8.519], [4.755, 3.789, 8.288], [6.947, 3.9, 9.902], [2.814, 7.237, 12.995], [0.504, 10.165, 11.218], [3.973, 8.956, 5.888], [8.813, 4.252, 11.765], [6.451, 1.424, 6.808], [8.178, 1.789, 10.894], [2.957, 4.148, 13.096], [10.213, 9.863, 7.366], [10.15, 4.949, 11.186], [0.497, 3.793, 10.438], [1.187, 9.284, 5.289], [5.471, 6.034, 9.454], [2.408, 10.207, 16.003], [9.506, 5.06, 7.62], [9.621, 6.038, 10.088], [3.491, 4.148, 11.526], [5.422, 9.258, 8.207], [1.712, 4.614, 7.346], [3.032, 2.526, 6.614], [6.487, 8.022, 6.157], [5.645, 2.652, 6.096], [3.901, 6.487, 9.692], [9.346, 2.083, 6.07], [3.34, 6.514, 8.187], [2.411, 8.58, 6.161], [6.914, 4.845, 7.354], [6.82, 10.453, 12.323], [8.411, 7.38, 7.893], [0.497, 9.517, 9.765], [9.436, 10.072, 11.721], [1.453, 2.496, 10.349], [0.404, 7.352, 8.29], [8.251, 6.157, 5.571], [1.647, 2.975, 7.368], [6.047, 0.08, 6.004], [3.08, 8.445, 11.97], [5.942, 1.275, 8.341], [7.62, 3.275, 11.261], [10.173, 9.781, 5.745], [5.944, 10.413, 9.222], [8.738, 3.546, 5.586], [4.968, 0.206, 10.468], [0.667, 8.96, 8.31], [5.052, 4.093, 11.856], [1.27, 4.544, 15.71], [4.63, 1.382, 12.849], [7.05, 6.255, 20.227], [2.06, 4.435, 23.308], [9.057, 4.428, 23.314], [0.308, 0.293, 23.017], [0.313, 7.018, 24.41], [7.804, 2.261, 18.489], [9.1, 9.368, 21.226], [7.311, 5.544, 23.03], [5.62, 5.306, 19.162], [7.311, 0.294, 23.024], [5.562, 5.874, 24.841], [0.292, 3.015, 22.826], [3.809, 1.765, 24.409], [0.164, 1.052, 17.596], [2.058, 0.625, 24.827], [8.458, 2.058, 16.602], [5.556, 3.063, 24.794], [2.169, 9.587, 21.168], [2.068, 8.318, 24.773], [3.827, 8.267, 22.821], [0.304, 1.766, 24.409], [4.522, 7.566, 16.665], [3.818, 7.02, 24.409], [2.83, 0.699, 17.266], [9.064, 8.315, 24.787], [3.56, 9.173, 18.958], [2.064, 5.878, 24.833], [2.051, 3.065, 24.776], [5.563, 9.68, 23.305], [0.367, 8.303, 20.638], [9.06, 0.62, 24.834], [3.812, 0.294, 23.015], [5.568, 8.316, 24.784], [5.713, 10.478, 19.113], [7.567, 8.2, 20.66], [5.562, 4.429, 23.317], [6.31, 1.842, 14.971], [3.593, 8.136, 20.795], [1.966, 4.16, 21.148], [4.927, 1.102, 16.183], [5.554, 0.62, 24.832], [9.36, 7.147, 19.961], [1.962, 7.079, 20.553], [7.307, 1.766, 24.416], [3.89, 2.81, 15.546], [9.059, 9.679, 23.307], [4.819, 4.833, 17.322], [9.066, 5.873, 24.838], [3.817, 3.016, 22.828], [4.331, 6.887, 19.286], [3.815, 5.542, 23.024], [2.085, 0.226, 19.147], [8.755, 9.811, 16.269], [7.128, 8.768, 18.8], [7.36, 0.827, 19.738], [9.05, 3.063, 24.792], [7.305, 3.013, 22.831], [2.061, 9.684, 23.301], [5.796, 1.782, 17.927], [0.309, 5.541, 23.024], [8.819, 5.248, 19.477], [0.709, 9.353, 19.034], [0.314, 3.13, 20.791], [9.326, 4.545, 21.228], [5.835, 9.918, 17.023], [9.545, 3.082, 19.231], [3.493, 2.886, 20.455], [5.033, 4.148, 20.665], [0.307, 8.266, 22.824], [7.315, 7.02, 24.416], [2.952, 4.124, 16.777], [7.317, 8.264, 22.826], [6.606, 6.414, 17.388], [2.156, 8.735, 16.716], [6.4, 7.335, 15.075], [9.556, 1.639, 14.452], [8.019, 2.908, 14.635], [0.631, 6.87, 15.1], [3.721, 10.319, 15.125], [3.201, 7.616, 17.762], [1.704, 9.367, 11.976], [9.849, 0.698, 16.076], [5.613, 9.169, 20.964], [1.872, 5.761, 13.844], [7.257, 4.156, 18.708], [4.079, 1.008, 19.925], [10.085, 5.786, 16.122], [3.879, 5.604, 15.143], [2.93, 3.368, 18.607], [6.362, 4.486, 14.95], [0.963, 0.042, 15.324], [1.561, 1.662, 20.406], [7.02, 3.004, 12.8], [8.924, 7.128, 16.427], [7.209, 8.353, 16.807], [4.978, 3.117, 13.645], [10.166, 5.337, 17.891], [2.348, 6.09, 17.614], [5.583, 5.888, 15.794], [9.057, 4.628, 15.204]]}, "structure_after_r2SCAN": {"cell_angstrom": [10.5, 10.5, 30.0], "elements": "O O O O O O Si Si Si O O O Si O Si Si Si Si O O O O O Si O O O Si O O Si O O O Si O O O Si O O Si O O O O O Si Si O Si O O O O O Si O O Si O Si O Si Si Si O O Si O O O O Hf Hf O Hf Hf O O Hf O O O Hf O O O O O O O Hf O Hf O O O O O Hf Hf O O O Hf Hf Hf O Hf O Hf O O O Hf O Hf O O O O O Hf O O O O O Hf O O Hf O Hf O O O Hf O O Hf Hf O O O O O Zr O O W O W O Zr O O W O O O O O O O Zr Zr O O W O", "tags": "1100110000001101000110000111010110110110110000010000101110000101010101111222211212222121212221212122212221121111211212122121111222121111111122121111111111111111111111111111", "positions_angstrom": [[0.435, 5.607, 12.406], [3.042, 5.43, 10.536], [2.245, 6.961, 5.946], [9.739, 0.756, 5.159], [0.821, 1.262, 11.12], [7.411, 10.052, 9.84], [4.377, 3.445, 6.727], [8.325, 4.834, 6.508], [2.793, 5.748, 6.874], [3.972, 4.904, 6.095], [1.731, 2.239, 8.798], [9.006, 8.667, 5.487], [5.176, 0.127, 12.076], [4.339, 9.33, 12.531], [6.05, 4.673, 8.736], [7.994, 0.211, 11.223], [5.438, 9.182, 6.564], [8.047, 7.608, 6.284], [8.058, 1.578, 6.93], [2.898, 2.83, 10.936], [3.593, 7.906, 10.483], [2.16, 9.079, 7.697], [0.265, 2.458, 6.736], [9.608, 6.411, 8.519], [4.755, 3.789, 8.288], [6.938, 3.908, 9.904], [2.799, 7.275, 12.962], [0.495, 10.187, 11.206], [3.973, 8.956, 5.888], [8.804, 4.249, 11.78], [6.451, 1.424, 6.808], [8.155, 1.802, 10.909], [2.87, 4.215, 13.074], [10.213, 9.863, 7.366], [10.123, 4.964, 11.18], [0.486, 3.815, 10.444], [1.187, 9.284, 5.289], [5.466, 6.033, 9.46], [2.277, 10.328, 15.966], [9.506, 5.06, 7.62], [9.584, 6.043, 10.085], [3.425, 4.225, 11.514], [5.422, 9.258, 8.207], [1.712, 4.614, 7.346], [3.032, 2.526, 6.614], [6.487, 8.022, 6.157], [5.645, 2.652, 6.096], [3.906, 6.519, 9.684], [9.346, 2.083, 6.07], [3.34, 6.514, 8.187], [2.411, 8.58, 6.161], [6.914, 4.845, 7.354], [6.802, 10.483, 12.333], [8.411, 7.38, 7.893], [0.482, 9.529, 9.759], [9.428, 10.095, 11.717], [1.444, 2.519, 10.342], [0.404, 7.352, 8.29], [8.251, 6.157, 5.571], [1.647, 2.975, 7.368], [6.047, 0.08, 6.004], [3.086, 8.487, 11.95], [5.942, 1.275, 8.341], [7.604, 3.29, 11.259], [10.173, 9.781, 5.745], [5.935, 10.416, 9.221], [8.738, 3.546, 5.586], [4.958, 0.228, 10.464], [0.667, 8.96, 8.31], [4.984, 4.196, 11.857], [1.155, 4.656, 15.685], [4.604, 1.435, 12.83], [6.895, 6.393, 20.166], [1.897, 4.574, 23.264], [8.894, 4.568, 23.27], [0.145, 0.432, 22.972], [0.15, 7.157, 24.365], [7.655, 2.397, 18.442], [8.938, 9.514, 21.18], [7.148, 5.683, 22.985], [5.463, 5.429, 19.131], [7.148, 0.434, 22.979], [5.4, 6.013, 24.796], [0.13, 3.154, 22.781], [3.646, 1.904, 24.365], [0.065, 1.28, 17.528], [1.895, 0.764, 24.782], [8.321, 2.208, 16.559], [5.394, 3.202, 24.749], [2.015, 9.737, 21.129], [1.905, 8.457, 24.728], [3.664, 8.406, 22.777], [0.141, 1.905, 24.364], [4.374, 7.686, 16.657], [3.655, 7.159, 24.364], [2.695, 0.829, 17.219], [8.901, 8.454, 24.742], [3.418, 9.319, 18.915], [1.901, 6.017, 24.788], [1.889, 3.204, 24.731], [5.4, 9.819, 23.26], [0.198, 8.474, 20.576], [8.897, 0.759, 24.79], [3.65, 0.434, 22.97], [5.405, 8.455, 24.74], [5.572, 10.618, 19.062], [7.41, 8.327, 20.62], [5.4, 4.568, 23.273], [6.203, 1.993, 14.953], [3.442, 8.296, 20.752], [1.806, 4.305, 21.111], [4.813, 1.214, 16.126], [5.392, 0.759, 24.788], [9.21, 7.283, 19.928], [1.808, 7.263, 20.423], [7.144, 1.905, 24.372], [3.77, 2.917, 15.515], [8.896, 9.818, 23.263], [4.703, 4.967, 17.275], [8.903, 6.012, 24.794], [3.654, 3.155, 22.784], [4.189, 7.026, 19.261], [3.652, 5.681, 22.98], [1.958, 0.383, 19.106], [8.644, 9.969, 16.288], [6.978, 8.9, 18.768], [7.211, 0.963, 19.694], [8.888, 3.202, 24.748], [7.142, 3.152, 22.787], [1.898, 9.823, 23.257], [5.643, 1.9, 17.878], [0.147, 5.68, 22.979], [8.662, 5.383, 19.429], [0.547, 9.543, 18.987], [0.162, 3.273, 20.75], [9.169, 4.693, 21.184], [5.711, 10.036, 16.979], [9.376, 3.212, 19.198], [3.352, 3.029, 20.442], [4.894, 4.3, 20.663], [0.144, 8.405, 22.779], [7.153, 7.159, 24.371], [2.84, 4.236, 16.735], [7.154, 8.403, 22.782], [6.493, 6.545, 17.346], [2.019, 8.864, 16.694], [6.254, 7.488, 15.048], [9.458, 1.802, 14.427], [7.923, 3.063, 14.611], [0.549, 6.983, 15.045], [3.59, 10.43, 15.087], [3.048, 7.738, 17.746], [1.71, 9.401, 11.952], [9.745, 0.853, 16.038], [5.455, 9.308, 20.932], [1.805, 5.841, 13.823], [7.091, 4.278, 18.678], [3.94, 1.156, 19.898], [9.982, 5.936, 16.083], [3.754, 5.725, 15.12], [2.848, 3.529, 18.588], [6.236, 4.633, 14.896], [0.834, 0.156, 15.283], [1.42, 1.819, 20.364], [6.943, 3.067, 12.774], [8.826, 7.283, 16.379], [7.104, 8.498, 16.776], [4.887, 3.194, 13.61], [10.017, 5.465, 17.853], [2.21, 6.207, 17.562], [5.462, 6.028, 15.757], [8.949, 4.796, 15.152]]}, "run_times": ["melt and quench of 2 cells with the learned potential PET-MAD, 64 runs (172 atoms): 2,809 to 6,011 s each on 4 vCPUs (AMD EPYC, Intel Xeon).", "r²SCAN relaxation, 128 runs (172 atoms): 131 to 934 s each on 16 vCPUs (AMD EPYC, Intel Xeon).", "HSE06 single point, 4 runs (172 atoms): 763 to 1,164 s each on 16 vCPUs (Intel Xeon)."]}